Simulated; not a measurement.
{"formula": "AcPtPuO6", "space_group": "P-31c", "property": "band gap", "method": {"name": "HSE06, without phonons or spin–orbit coupling", "program": "dft", "known_error": "We have no test on such magnets, and in our tests on four magnetic dioxides of actinides HSE06 missed the measured gap by 0.3 eV on average."}, "notes": ["Spin–orbit coupling, which is left out, splits a partly filled f shell, and may change this gap markedly.", "The remaining notes are on the crystal's structure and ground state.", "A partly filled 5f shell has several states in r²SCAN, and a calculation can end in one that is up to 0.1 eV per atom above the lowest, with another gap and another ranking of the magnetic orders.", "r²SCAN puts the filled 5f levels of plutonium too high and the empty ones too low, so the real gap may be much wider than r²SCAN's, as it was by 1.5 to 2 eV in our tests of three dioxides.", "r²SCAN can choose the wrong magnetic order, or give one to a crystal that really has none."], "caution": "Some of these results are doubtful; see the notes after them.", "structure": {"cell": {"a": 5.387, "c": 11.082}, "sites": [["Pt", "2c", "1/3", "2/3", 0.25], ["Ac", "2b", 0, 0, 0], ["Pu", "2d", "2/3", "1/3", 0.25], ["O", "12i", 0.0178, 0.3683, 0.1451]], "relaxed_in": "r²SCAN", "starting_structure": "a calculated one from the Alexandria database"}, "values": {"band_gap_eV": 2.65, "gap_type": "direct", "valence_top_at": "Γ", "conduction_bottom_at": "Γ", "least_direct_gap_eV": 2.65, "band_gap_with_spin_orbit_eV": null}, "ground_state": {"method": "r²SCAN", "program": "dft", "energy_above_hull_meV_per_atom": 84, "band_gap_eV": 0.98, "band_gap_with_spin_orbit_eV": 0.96, "magnetic_order": "ferromagnetic", "kind_of_order_is_decided_in_this_method": false}, "notes_on_the_results": {"notes": ["Both edges belong to the majority spin.", "HSE06's state is the lower of two that were found with the d or f orbitals filled differently, by 6 meV per atom.", "HSE06 with spin–orbit coupling isn't set up here for magnets. The change that the coupling makes in r²SCAN would leave a gap of 2.63 eV, but what it does to this partly filled shell there needn't hold in HSE06.", "The remaining notes are on the crystal's structure and ground state.", "The ground state's moments on plutonium are the spins alone, without the orbital moments that spin–orbit coupling brings. The real moments on plutonium, and their order, may be quite different, or they may vanish.", "The magnetic order is undecided, since the lowest states are too close to rank with confidence.", "The magnetic order is in doubt, since the runs that ranked the orders may have filled the orbitals differently."]}, "run_times": {"this_property": ["HSE06 single point with band energies, 2 runs (18 atoms, 32 k-points, bands at 1 k-point, spin-polarised): 1.9 to 3.8 min each on 32 vCPUs.", "PBEsol+U single point, 2 runs (18 atoms, 12 k-points, spin-polarised): 8 to 16 s each on 4 vCPUs (AMD EPYC).", "PBEsol+U search for the lowest filling of the orbitals (18 atoms, 12 k-points, spin-polarised, light settings): 4.0 min on 4 vCPUs (AMD EPYC).", "Together these used 3.4 vCPU-hours."]}}